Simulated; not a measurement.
{"formula": "Sr2Pt2Sn", "space_group": "Immm", "property": "plasma frequency and Fermi velocity", "method": {"name": "r²SCAN", "program": "The DFT code and BoltzTraP2 26.3.1", "known_error": "In our tests on 28 metals, its plasma frequencies missed the measured ones by 13% in the median and were mostly too high, most of all in the magnets Fe and FeSn, at 1.7 and 2.6 times the measured."}, "notes": ["BoltzTraP2 interpolated the bands from 2158 irreducible k-points. The sums over the Fermi surface are at 300 K, without spin–orbit coupling. The plasma frequency is Drude's, unscreened. All electrons are taken to have one mean free path λ, which isn't calculated. Correlations that make electrons heavier are left out."], "structure": {"cell": {"a": 4.517, "b": 5.854, "c": 9.493}, "sites": [["Sr", "4i", 0, 0, 0.3005], ["Pt", "4g", 0, 0.2667, 0], ["Sn", "2b", 0, 0.5, 0.5]], "relaxed_in": "r²SCAN", "starting_structure": "a calculated one from the Alexandria database"}, "values": {"plasma_frequency_eV": 4.11, "rms_fermi_velocity_1e5_m_per_s": 5.59, "resistivity_times_mean_free_path_1e-16_ohm_m2": 18.7, "lowest_plasma_frequency_eV": 1.38, "highest_plasma_frequency_eV": 6.34, "resistivity_times_mean_free_path_along_best_axis_1e-16_ohm_m2": 9.02, "resistivity_times_mean_free_path_along_worst_axis_1e-16_ohm_m2": 82.3}, "ground_state": {"method": "r²SCAN", "program": "dft", "energy_above_hull_meV_per_atom": 31, "magnetic_order": "none"}, "notes_on_the_results": {"notes": ["The plasma frequency is 6.34 eV along a, 2.94 along b and 1.38 along c, with a root mean square of 4.11. On their own k-mesh, these sums have 0.52 states per eV and atom at the Fermi level.", "The resistivity times λ is 9.02 × 10⁻¹⁶ Ω m² along a, 26.5 along b and 82.3 along c, with a harmonic mean of 18.7.", "The remaining notes are on the crystal's structure and ground state.", "The crystal lies 31 meV per atom above another structure of this formula, one from OQMD in space group C2/c."]}, "run_times": {"this_property": ["r²SCAN single point with band energies, 2 runs (5 atoms, 432 k-points): 30 s (bands at 110 k-points) and 49 s (bands at 298 k-points) on 4 vCPUs (Intel Xeon).", "r²SCAN single point with band energies, 5 runs (5 atoms, 432 k-points): from 10 s (bands at 320 k-points) to 31 s (bands at 2,158 k-points) on 16 vCPUs (Intel Xeon), summing to 86 s.", "BoltzTraP2, band interpolation and Boltzmann transport, 4 runs (5 atoms, 3 bands): from 4 s (110 irreducible k-points) to 31 s (2,158 irreducible k-points) on 4 vCPUs (AMD EPYC), summing to 48 s.", "Together these used 31 vCPU-minutes."]}}